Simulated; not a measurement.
{"property": "binding of a point defect to a dislocation", "host": "SiC", "host_structure": "zinc-blende", "dislocation": "90° Shockley partial", "burgers_vector": "1/6⟨112⟩, 1.78 Å long", "line": "⟨110⟩", "glide_plane": "{111}", "core": "Si core", "form": "glide set, with the double-period reconstruction", "defect": "V in place of Si", "series": ["Substitutes for Si, and its vacancy, at the 90° Shockley partial (Si core; double period) in 3C-SiC, by defect", "V in place of Si at the dislocations of 3C-SiC, by dislocation"], "definition": "The defect's energy in the perfect crystal less that at its best place found at the core, each over the same cell without it, so that a positive value means attraction. The defect is defined by the atoms added and removed, and may take any shape. The main value has the Fermi level at the middle of each method's own gap, and on each side the charge that HSE06 makes stable there, among those found. The cores' own bands keep their filling.", "cell": "A periodic cell of 576 atoms, 12.3 Å long along the line, has two straight dislocations of opposite sign, joined by a ribbon of intrinsic stacking fault. Each lies 15 Å from the nearest other, and the cell was strained to cancel its mean stress, except along the line. The two cores are chemically unlike. One dislocation takes the defect.", "method": "Plane-wave PAW DFT in our DFT code, at 0 K, with no vibrations or spin–orbit coupling. Every run has a cutoff of 330 eV (the middle of its fade, and below the program's default for many elements) and Gaussian smearing of 0.01 eV. r²SCAN relaxed the structures, at its own lattice. The values in HSE06 and a dielectric-dependent r²SCAN hybrid (15.3% exact exchange, which is 1/ε∞ in r²SCAN) are single points on those. Each supercell's energy follows our DFT code's search for lower electronic states, magnetic ones included. The reference is a perfect supercell of 576 atoms with the same length along the line. Forces are under 0.02 eV/Å, at the k-point (¼, ¼, ¼). Charged cells have Kumagai and Oba's correction, with r²SCAN's static permittivity (a mean of 9.8), and the two cells are aligned by the potential at the atoms farthest from the cores. A charge counts only where our own test finds its carriers bound to the defect, and not spread through the cell or along a core. A carrier that only a hybrid's own relaxation would trap is missed.", "search": "At the core the learned potential PET-OMat made 64 relaxations, from unlike sites and from random leaps. At each charge of the main search another learned potential relaxed 44 starts. DFT relaxed 21 structures: the lowest of those and some sites picked for their strain or bonding, and at other charges its own lowest. The perfect crystal was searched likewise, with 3 in DFT.", "known_errors": "This kind of calculation missed its small check against measurements. In Si, r²SCAN binds neutral O 44% and neutral B 90% more strongly than measured, and neutral Au 53% more weakly, though measurements average over sites. A weaker check of sites, mostly against images of nitride alloys, passed with 9 of 10: in eight cases in GaN, AlN and diamond (four from one experiment) r²SCAN puts the solute on the observed side of the core, as its size alone would, and in GaN it picks the dislocation that gathers more Al, but not the one that gathers more Mg. Binding energies in other hosts, and the charge levels, are unchecked. In 15 repeats, a cell with 1.8 times the atoms changed r²SCAN's binding by 0.025 eV (3%) on average, and by up to 0.08 eV (20%) for a charged dopant in GaAs. In 5, a longer line changed it by 0.016 eV (1%) on average. In 29 random cases, two searches from different seeds, one twice as wide and neither with exchanges of atoms, gave main values within 0.05 eV in 25. For a vacancy and an interstitial in SiC they differed by 0.6 and 0.7 eV (19 and 66%). In 6 cases the energy at some charge differed by over 0.1 eV, so the other charges and the levels are less sure. On 67 bindings in 14 semiconductors, r²SCAN in VASP differed by 0.024 eV (2%) on average, and at most by 0.18 eV (43%), for Cu in InP. That leaves out five in which VASP ended in another spin state, and those in which it gave no value. In 58 tests of r²SCAN, PBEsol and RPBE on small cells, these settings gave forces within 0.5% of those at 600 eV with the default cores.", "charge": {"at_the_core": 0, "in_the_perfect_crystal": 1}, "binding_energy_eV": {"r²SCAN": 0.64, "HSE06": 0.77, "dielectric-dependent r²SCAN hybrid": 0.86}, "agreement": "All find attraction. They span 0.22 eV, or 29% of their mean size.", "by_charge": {"+3": {"r²SCAN at the core": "3 C at 1.90–2.00 Å, 0.0 μB, but not stable while the clean core is neutral, so the core itself may hold these carriers", "r²SCAN in the perfect crystal": "not calculated"}, "+2": {"r²SCAN at the core": "3 C at 1.96–2.05 Å, 1.0 μB", "r²SCAN in the perfect crystal": "not calculated"}, "+1": {"r²SCAN at the core": "3 C at 1.90–2.00 Å, 0.0 μB", "r²SCAN in the perfect crystal": "4 C at 1.92 Å, 0.0 μB", "binding_eV": {"r²SCAN": 0.6, "HSE06": 0.61}}, "0": {"r²SCAN at the core": "4 C at 1.98–2.05 Å, 1.0 μB", "r²SCAN in the perfect crystal": "4 C at 1.97 Å, 1.0 μB", "binding_eV": {"r²SCAN": 0.85, "HSE06": 0.82}}, "−1": {"r²SCAN at the core": "4 C at 2.04–2.08 Å, 2.0 μB", "r²SCAN in the perfect crystal": "4 C at 2.01–2.02 Å, 2.0 μB, and metastable, as freeing carriers to a band gains 0.12 eV"}}, "charge_levels": {"about": "Transitions between the charges that count, in eV above the perfect crystal's valence edge, so with no shallow, hydrogen-like ones. HSE06 has only the charges that r²SCAN makes stable in or near its gap, at the core or in the crystal. The core's are given only within the window in which the clean core stays neutral, as judged by the clean array's bands and by opening a bond to trap two carriers.", "r²SCAN": {"crystal's_gap": 1.72, "in_the_perfect_crystal": {"+1/0": 1.07}, "window": [0.52, 1.72], "at_the_core": {"+2/+1": 0.62, "+1/0": 0.83, "0/−1": 1.63}, "binding_eV_with_the_Fermi_level_at_the_window's_ends": [0.7, 0.94]}, "HSE06": {"crystal's_gap": 2.23, "in_the_perfect_crystal": {"+1/0": 1.16, "0/−1": 2.08}, "window": [0.64, 2.23], "at_the_core": {"+2/0": 1.05, "0/−1": 1.82}, "binding_eV_with_the_Fermi_level_at_the_window's_ends": [1.12, 1.08]}}, "by_place": {"about": "r²SCAN's binding at each unlike place that it relaxed, with the charge 0 there and in the perfect crystal.", "columns": ["x from the core's middle (Å)", "y", "the clean site's volume (% over the crystal's)", "nearest atoms", "binding (eV)"], "rows": [[-0.4, -1.8, 9.2, "4 C at 1.98–2.05 Å", 0.85], [-0.2, -1.8, 7.7, "4 C at 1.96–2.11 Å", 0.7], [-0.1, 0.7, 11.7, "3 C at 1.90–2.01 Å", 0.68], [-0.5, 0.7, 10.9, "3 C + 1 Si at 1.91–2.45 Å", 0.6], [2.3, 0.8, 13.9, "3 C at 1.88–1.97 Å", 0.22], [6.9, -7.0, 0.2, "4 C at 1.96–1.97 Å", 0.02, "between the dislocations"], [-1.1, 3.2, -5.2, "4 C at 1.93–1.96 Å", -0.11]]}, "structures_in_r²SCAN": {"about": "Of the main states. Atoms are given in Å from the guest, with z along the line, and at the core y normal to {111}. The crystal's nearest neighbours are 1.89 Å apart. A Löwdin charge depends on its basis, and suits only a comparison of the two places.", "clean_core": {"period_ang": 6.16, "in_6.16_ang_of_line": {"rings_of_3_4_5_or_7_atoms": {"5": 4, "7": 8}, "atoms_without_their_four_usual_neighbours": {"Si bonded to 3 C and 1 Si": 4}}, "shortest_and_longest_bonds_ang": {"Si–C": [1.84, 2.04], "Si–Si": [2.34, 2.34]}, "least_and_greatest_bond_angle_deg": [94, 134]}, "at_the_core": {"ang_from_the_core's_middle": 1.9, "side": "away from the extra half-plane (stretched)", "clean_site's_Voronoi_volume_percent_over_the_crystal's": 9.2, "clean_site's_neighbours": {"C": 4}, "electron's_potential_energy_at_the_clean_site_over_the_far_atoms'_eV": -0.41, "nearest_atoms": "4 C at 1.98–2.05 Å", "ang_off_its_site": 0.04, "host_atoms_that_moved_over_0.3_bonds": 0, "Lowdin_charge_e": 1.14, "moment_added_to_the_cell_muB": 1.0, "guest's_Hirshfeld_moment_muB": 0.96, "atoms": ["V 0.00 0.00 0.00", "C -0.59 1.89 -0.15", "C -1.89 -0.68 0.08", "C 1.15 -0.66 -1.52", "C 1.15 -0.67 1.56", "Si 0.45 2.60 1.23", "Si 0.28 0.00 -3.07", "Si 0.28 -0.01 3.08", "Si -1.73 -2.57 0.08", "Si 1.05 -2.57 -1.48", "Si -2.78 -0.03 -1.47", "Si 1.05 -2.57 1.58", "Si -2.75 -0.03 1.64", "Si -0.26 2.62 -1.87", "Si 2.99 -0.05 -1.46"]}, "in_the_perfect_crystal": {"nearest_atoms": "4 C at 1.92 Å", "ang_off_its_site": 0.0, "host_atoms_that_moved_over_0.3_bonds": 0, "Lowdin_charge_e": 1.18, "moment_added_to_the_cell_muB": 0.0, "charge_correction_eV": 0.11, "atoms": ["V 0.00 0.00 0.00", "C 0.00 1.92 0.00", "C -1.81 -0.64 0.00", "C 0.91 -0.64 1.57", "C 0.91 -0.64 -1.57", "Si -0.02 0.01 3.10", "Si -0.02 0.01 -3.10", "Si 0.89 -2.55 1.54", "Si 2.70 0.01 -1.54", "Si 2.70 0.01 1.54", "Si 0.89 -2.55 -1.54", "Si -2.68 0.01 1.56", "Si -0.90 2.53 1.56", "Si -0.90 2.53 -1.56", "Si -1.78 -2.55 0.00", "Si -2.68 0.01 -1.56", "Si 1.81 2.53 0.00"]}}, "run_times": ["r²SCAN relaxation of the host alone in the dipole's cell, with a search for lower electronic states, in our DFT code (576 atoms): 19 s on one H100.", "a search of a defect's sites and shapes, with the learned potential PET-OMat, 2 runs (576 atoms): 191 to 253 s each on 16 vCPUs (AMD EPYC).", "r²SCAN relaxation of the defect in the dipole's cell, with a search for lower electronic states, in our DFT code, 21 runs (576 atoms): 29 to 54 s each on one H100.", "relaxations with a learned potential, and not DFT, 8 runs (576 atoms): 3 to 9 s each on one shared H100.", "r²SCAN relaxation of the host after the guest has left, in the dipole's cell, with a search for lower electronic states, in our DFT code, 3 runs (576 atoms): 18 to 22 s each on one H100.", "HSE06 single point of the defect in the dipole's cell, with a search for lower electronic states, in our DFT code, 6 runs (576 atoms): 37 to 125 s each on one H100.", "HSE06 single point of the host alone in the dipole's cell, with a search for lower electronic states, in our DFT code (576 atoms): 29 s on one H100.", "r²SCAN relaxation of carriers that the clean core traps, in the dipole's cell, with a search for lower electronic states, in our DFT code, 2 runs (576 atoms): 20 to 21 s each on one H100.", "HSE06 single point of carriers that the clean core traps, in the dipole's cell, with a search for lower electronic states, in our DFT code (576 atoms): 29 s on one H100.", "dielectric-dependent r²SCAN hybrid single point of the defect in the dipole's cell, with a search for lower electronic states, in our DFT code (576 atoms): 66 s on one H100.", "dielectric-dependent r²SCAN hybrid single point of the host alone in the dipole's cell, with a search for lower electronic states, in our DFT code (576 atoms): 43 s on one H100.", "r²SCAN relaxation of the host alone in the perfect supercell, with a search for lower electronic states, in our DFT code (576 atoms): 245 s on 16 vCPUs (AMD EPYC).", "r²SCAN relaxation of the defect in the perfect supercell, with a search for lower electronic states, in our DFT code, 3 runs (576 atoms): 24 to 45 s each on one H100.", "HSE06 single point of the defect in the perfect supercell, with a search for lower electronic states, in our DFT code, 3 runs (576 atoms): 36 to 106 s each on one H100.", "HSE06 single point of the host alone in the perfect supercell, with a search for lower electronic states, in our DFT code (576 atoms): 29 s on one H200.", "dielectric-dependent r²SCAN hybrid single point of the defect in the perfect supercell, with a search for lower electronic states, in our DFT code (576 atoms): 45 s on one H100.", "dielectric-dependent r²SCAN hybrid single point of the host alone in the perfect supercell, with a search for lower electronic states, in our DFT code (576 atoms): 36 s on one H200."]}